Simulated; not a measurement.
{"formula": "SrFeO3", "space_group": "Pm-3m", "property": "band gap", "method": {"name": "HSE06, without phonons or spin–orbit coupling", "program": "dft"}, "notes": ["HSE06 exaggerates a metal's splitting of the spins, and can make a half-metal of one that really has no such gap, or no moments.", "The calculation keeps the crystal's symmetry, so it could miss a gap that needs orbitals or charges to order, or atoms to pair.", "The remaining notes are on the crystal's structure and ground state.", "r²SCAN+U can choose the wrong magnetic order, or give one to a crystal that really has none."], "caution": "Some of these results are doubtful; see the notes after them.", "structure": {"cell": {"a": 3.85}, "sites": [["Sr", "1a", 0, 0, 0], ["Fe", "1b", 0.5, 0.5, 0.5], ["O", "3c", 0, 0.5, 0.5]], "relaxed_in": "r²SCAN+U (U = 2.5 eV on Fe)", "starting_structure": "a calculated one from the Materials Project"}, "values": {"band_gap_eV": 0.0, "gap_of_one_spin_eV": 1.85, "sizes_of_the_largest_moments_within_atomic_spheres_μB": {"Fe": 3.53}}, "measured": ["Measured on SrFeO3 (Pm-3m): band gap 0.0 eV (film, ellipsometry).", "Measured: ordered moment 2.96 μB (for Fe, at 2 K, by neutron diffraction, on a single crystal).", "Measured: ordered moment 2.7 μB (cubic perovskite, for Fe, 77 K, stoichiometric, helical order).", "Measured: ordered moment 2.7 μB (cubic perovskite, for Fe, spiral order, near-stoichiometric oxygen)."], "ground_state": {"method": "r²SCAN+U", "program": "dft", "energy_above_hull_meV_per_atom": 0, "band_gap_eV": 0.0, "magnetic_order": "ferromagnetic"}, "notes_on_the_results": {"notes": ["It is a half-metal in HSE06: the minority spin has a gap of 1.85 eV, with the Fermi level about 0.7 eV above the gap's lower edge.", "In r²SCAN+U it is a half-metal too.", "The remaining notes are on the crystal's structure and ground state.", "The Fe ions lie on a symmetry axis and, by a rough count from the net moment, may have their d level partly filled, and no run started from a Jahn–Teller distortion that alternates from ion to ion. So r²SCAN+U could have missed a gap that needs such a distortion, or an order of the orbitals or charges.", "The crystal comes out as a metal with its U, which suits insulators: a U favours moments, and an order of charges or orbitals that would open a gap can be missed."], "on_the_method": {"known_error": "In our tests HSE06 and r²SCAN disagreed on which magnets are half-metals, as on Co₂MnSi and Co₂FeSi, and we have no test of one spin's gap against measurement."}}, "run_times": {"this_property": ["HSE06 single point with band energies, 2 runs (5 atoms, 256 k-points, bands at 3 k-points, spin-polarised): 29 to 51 s each on 16 vCPUs (Intel Xeon).", "PBEsol+U single point, 6 runs (5 atoms, 54 k-points, spin-polarised): 2 to 6 s each on 4 vCPUs (Intel Xeon), summing to 24 s.", "PBEsol+U search for the lowest filling of the orbitals (5 atoms, 54 k-points, spin-polarised, light settings): 1 s on 4 vCPUs (AMD EPYC).", "Together these used 23 vCPU-minutes."]}}